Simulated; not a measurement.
{"material": "amorphous SiO₂/largely crystalline HfO₂ with an oxide layer of 50% Rb and 50% Zr", "family": "dipole layers between amorphous silica and largely crystalline hafnia", "design": {"dopant": "Rb", "codopant": "Zr", "share": 50}, "added_cations_1e14_per_cm2": {"Rb": 3.63, "Zr": 3.63}, "method": "Learned potentials made this structure. NEP89 quenched the two films, and PET-MAD relaxed them, and then, with every mass set to 25 u, melted the middle of the stack at 5000 K, held it at 3200 K for 4.5 ps, cooled it to 1400 K in 9 ps and then to 100 K, and relaxed it. r²SCAN at 500 eV (PAW, Γ point, dipole correction) then relaxed it for up to 12 steps, towards 0.12 eV/Å. Atoms tagged 0 stayed where the potentials put them, and those tagged 2 moved as one body. The undoped stacks' and crystalline oxides' values were calculated beforehand in the DFT code, with the same PAW files. A threshold shift is the vacuum step of a blank, which is the same stack with a layer of HfO₂, less this stack's.", "check_against_measurements": "This method missed its check: for six elements, differences between mean shifts were 0.32 V off, where 0.25 was allowed and predicting no change gives 0.44. That supports a large change's direction, and not its size. The other quantities are unchecked. No measured shift was compared for Rb. No measured shift was compared for Zr.", "limits": "There is no silicon channel, gate metal or fixed charge, and the layer was put at the interface by hand. The potentials have no explicit long-range electrostatics. PET-MAD's energies favour large dipoles more than r²SCAN's do, so it probably exaggerates differences between layers. The slab's free faces can set its gap. The melt's height is fixed by an assumed volume for each oxide, which the added thickness mostly repeats.", "note": "This is one small glass. Its step scatters from glass to glass by 0.6 to 1.2 V, depending on the layer, so only the mean of many is a prediction. A state's shares are as the DFT code divides it among the atoms, and another division would give other shares.", "zero_of_the_shifts": "The blank only adds HfO₂ to HfO₂, which should shift nothing, yet its vacuum step lies 0.26 ± 0.05 V from that of the stack with no layer, for an unknown cause. So the zero of these shifts is unsure by about that much, and those from the blank were mostly more negative than the measured ones.", "threshold_shift_of_all_cells_V": {"mean": -1.13, "standard_error": 0.084, "cells": 127, "mean_from_the_stack_with_no_layer": -0.869}, "r2SCAN": {"vacuum_step_hafnia_less_silica_eV": -0.01, "slab_gap_eV": 2.06, "highest_filled_state_shares": {"Si": 0.04, "O": 0.94, "Hf": 0.0, "Zr": 0.0, "Rb": 0.02}, "lowest_empty_state_shares": {"Si": 0.55, "O": 0.44, "Hf": 0.0, "Zr": 0.01, "Rb": 0.0}, "threshold_shift_V": -1.785, "largest_force_left_eV_per_angstrom": 0.709, "dopants": {"Rb": {"effective_coordination_number": 6.19, "oxygen_bond_angstrom": 2.966, "share_of_its_oxygens_on_Si": 0.53, "share_of_its_oxygens_on_Hf": 0.53}, "Zr": {"effective_coordination_number": 5.33, "oxygen_bond_angstrom": 2.08, "share_of_its_oxygens_on_Si": 0.3, "share_of_its_oxygens_on_Hf": 0.65}}, "Si_O_Si_bridges": 44, "oxygens_on_one_Si": 7, "O_O_bonds": 0}, "structure_from_the_learned_potentials": {"cell_angstrom": [10.5, 10.5, 29.0], "elements": "Si O O Si O O Si O O O O O O O O O O O Si Si O Si O O O O Si Si O O Si O O Si Si O Si O Si Si O O O O Si Si O O O O O O O Si Si O O O Si Si Si O O Si O O O Si O O O Si O O O O Hf O O O O Hf O O O O Hf O O O O O O Hf O Hf O O Hf O O O O Hf Hf Hf Hf Hf O Hf Hf Hf Hf O Hf Hf Hf O Hf O O O O Hf O Hf O O O O O O O O O O Hf O O Hf O Hf O O Zr O Rb Rb O Rb Zr O Zr O Zr O O Rb O O O O", "tags": "001001101000110110010000100110111011001001111000011011011100100101110101111211211112112222121222212212221121211121221122111221112212122211222112111111111111111111", "positions_angstrom": [[9.808, 4.388, 5.942], [6.827, 3.411, 7.736], [9.112, 9.366, 11.686], [0.954, 9.727, 6.389], [6.502, 7.398, 5.393], [0.822, 5.337, 12.197], [2.92, 4.463, 9.184], [2.878, 5.903, 8.298], [8.268, 7.711, 9.742], [0.759, 0.532, 5.403], [5.803, 4.938, 5.945], [9.678, 7.114, 7.397], [5.897, 5.949, 12.342], [4.51, 9.648, 11.458], [9.866, 4.404, 7.556], [4.463, 7.563, 9.919], [0.281, 0.851, 11.478], [4.779, 7.23, 7.23], [6.358, 0.833, 6.377], [9.332, 0.324, 11.063], [8.28, 4.0, 5.547], [10.03, 7.358, 5.834], [0.396, 3.266, 5.449], [7.738, 0.859, 7.276], [5.885, 4.738, 10.124], [0.888, 8.255, 5.708], [6.811, 3.658, 6.139], [8.226, 8.03, 11.345], [2.244, 9.276, 10.273], [4.859, 0.7, 7.093], [10.324, 4.058, 9.047], [5.532, 3.303, 12.614], [7.81, 4.058, 11.653], [3.263, 0.778, 7.528], [5.857, 3.533, 9.05], [3.021, 4.828, 10.755], [3.914, 7.117, 8.573], [10.159, 9.804, 7.411], [8.025, 2.756, 10.72], [6.037, 6.415, 6.588], [4.265, 3.652, 8.554], [1.208, 0.889, 14.061], [6.634, 2.354, 9.922], [1.45, 3.753, 8.999], [2.48, 5.446, 12.196], [0.844, 1.93, 6.254], [7.196, 6.24, 7.747], [6.655, 10.052, 5.396], [10.175, 5.834, 5.267], [2.78, 0.966, 11.758], [8.955, 6.722, 12.036], [2.39, 1.992, 6.817], [0.531, 7.528, 10.813], [3.385, 10.422, 10.61], [7.415, 8.677, 5.79], [8.303, 1.439, 11.657], [10.002, 5.382, 9.912], [3.439, 0.732, 9.173], [9.21, 0.554, 7.923], [8.287, 7.394, 8.165], [1.441, 0.487, 12.539], [6.299, 2.237, 5.532], [8.869, 8.301, 5.146], [1.758, 8.303, 11.464], [10.222, 1.77, 7.454], [6.852, 8.389, 12.062], [9.334, 2.958, 9.75], [6.148, 4.466, 11.767], [7.6, 8.695, 7.433], [9.06, 0.27, 9.484], [2.43, 9.941, 7.057], [10.288, 6.162, 11.279], [6.2, 5.553, 20.112], [7.988, 3.128, 17.975], [4.546, 0.203, 18.202], [6.234, 9.088, 23.843], [4.598, 6.648, 16.206], [1.076, 3.072, 18.146], [2.735, 9.091, 23.845], [2.772, 5.895, 16.197], [9.731, 8.132, 19.899], [9.641, 9.579, 18.318], [0.686, 8.006, 17.818], [4.48, 6.685, 21.84], [0.463, 7.676, 14.908], [7.915, 8.321, 18.089], [4.478, 2.688, 23.417], [9.732, 6.649, 23.802], [0.982, 9.41, 22.031], [2.732, 3.836, 23.854], [1.09, 5.557, 18.357], [6.229, 1.395, 23.787], [7.878, 0.314, 18.215], [2.732, 0.025, 22.311], [0.974, 1.44, 21.832], [6.234, 0.026, 22.314], [4.478, 1.435, 21.831], [9.806, 9.882, 16.277], [9.733, 0.029, 22.317], [9.734, 9.093, 23.849], [9.719, 2.831, 19.853], [4.483, 9.408, 22.026], [7.982, 1.439, 21.835], [4.484, 7.942, 23.421], [0.963, 1.666, 19.695], [7.986, 1.747, 19.651], [0.979, 2.687, 23.422], [2.741, 4.218, 18.666], [6.227, 3.836, 23.844], [0.924, 6.989, 19.744], [8.003, 6.963, 19.712], [9.706, 4.318, 18.357], [7.985, 7.942, 23.422], [6.196, 8.105, 20.007], [6.23, 5.276, 22.32], [2.731, 5.277, 22.327], [4.496, 6.923, 19.736], [2.746, 2.816, 20.083], [0.983, 7.944, 23.426], [9.73, 1.397, 23.792], [2.751, 8.063, 19.594], [2.771, 0.308, 20.122], [6.208, 0.296, 20.192], [9.732, 5.279, 22.328], [7.985, 6.688, 21.839], [0.893, 6.455, 16.412], [9.699, 0.318, 20.102], [6.231, 2.82, 19.82], [7.983, 4.162, 22.034], [7.986, 9.41, 22.029], [2.761, 5.573, 20.251], [2.732, 6.648, 23.798], [8.001, 5.604, 18.268], [2.728, 1.394, 23.782], [0.981, 4.163, 22.039], [6.235, 6.646, 23.792], [6.274, 9.523, 18.581], [9.751, 5.572, 20.134], [4.477, 4.159, 22.029], [7.98, 2.69, 23.421], [9.729, 3.838, 23.854], [4.489, 1.68, 19.687], [4.364, 5.601, 18.267], [0.978, 6.69, 21.844], [4.998, 7.677, 12.411], [4.838, 8.095, 17.726], [3.414, 2.919, 14.947], [8.031, 3.95, 14.722], [1.454, 9.31, 12.73], [5.958, 0.761, 12.989], [0.895, 9.595, 15.212], [2.796, 7.155, 12.021], [2.766, 9.624, 18.255], [10.009, 5.052, 16.404], [6.258, 4.363, 18.315], [4.377, 3.075, 18.089], [5.961, 5.237, 16.327], [8.063, 7.679, 15.19], [1.002, 0.183, 18.282], [3.163, 5.008, 13.495], [2.535, 9.478, 16.258], [4.957, 7.67, 14.43]]}, "structure_after_r2SCAN": {"cell_angstrom": [10.5, 10.5, 29.0], "elements": "Si O O Si O O Si O O O O O O O O O O O Si Si O Si O O O O Si Si O O Si O O Si Si O Si O Si Si O O O O Si Si O O O O O O O Si Si O O O Si Si Si O O Si O O O Si O O O Si O O O O Hf O O O O Hf O O O O Hf O O O O O O Hf O Hf O O Hf O O O O Hf Hf Hf Hf Hf O Hf Hf Hf Hf O Hf Hf Hf O Hf O O O O Hf O Hf O O O O O O O O O O Hf O O Hf O Hf O O Zr O Rb Rb O Rb Zr O Zr O Zr O O Rb O O O O", "tags": "001001101000110110010000100110111011001001111000011011011100100101110101111211211112112222121222212212221121211121221122111221112212122211222112111111111111111111", "positions_angstrom": [[9.808, 4.388, 5.942], [6.827, 3.411, 7.736], [9.294, 9.453, 11.635], [0.954, 9.727, 6.389], [6.502, 7.398, 5.393], [0.959, 5.514, 12.216], [2.932, 4.46, 9.19], [2.878, 5.903, 8.298], [8.322, 7.758, 9.72], [0.759, 0.532, 5.403], [5.803, 4.938, 5.945], [9.678, 7.114, 7.397], [6.065, 6.112, 12.206], [4.672, 9.855, 11.202], [9.866, 4.404, 7.556], [4.546, 7.551, 9.886], [0.381, 0.968, 11.01], [4.779, 7.23, 7.23], [6.358, 0.833, 6.377], [9.386, 0.4, 10.952], [8.28, 4.0, 5.547], [10.03, 7.358, 5.834], [0.396, 3.266, 5.449], [7.738, 0.859, 7.276], [5.909, 4.782, 10.082], [0.888, 8.255, 5.708], [6.811, 3.658, 6.139], [8.369, 8.139, 11.309], [2.361, 9.385, 10.144], [4.859, 0.7, 7.093], [10.349, 4.069, 9.048], [5.563, 3.389, 12.543], [7.854, 4.108, 11.601], [3.263, 0.778, 7.528], [5.864, 3.549, 9.053], [3.063, 4.91, 10.741], [3.914, 7.117, 8.573], [10.159, 9.804, 7.411], [8.034, 2.788, 10.692], [6.037, 6.415, 6.588], [4.265, 3.652, 8.554], [0.806, 1.19, 13.643], [6.632, 2.372, 9.928], [1.472, 3.744, 9.003], [2.608, 5.7, 12.129], [0.844, 1.93, 6.254], [7.196, 6.24, 7.747], [6.655, 10.052, 5.396], [10.175, 5.834, 5.267], [2.841, 1.116, 11.667], [9.032, 6.798, 11.975], [2.39, 1.992, 6.817], [0.572, 7.609, 10.658], [3.45, 10.577, 10.522], [7.415, 8.677, 5.79], [8.39, 1.494, 11.646], [10.098, 5.385, 9.941], [3.429, 0.91, 9.129], [9.21, 0.554, 7.923], [8.287, 7.394, 8.165], [1.387, 0.71, 12.258], [6.299, 2.237, 5.532], [8.869, 8.301, 5.146], [1.743, 8.467, 11.314], [10.222, 1.77, 7.454], [6.975, 8.57, 11.938], [9.331, 2.978, 9.708], [6.215, 4.574, 11.742], [7.6, 8.695, 7.433], [8.884, 0.255, 9.441], [2.43, 9.941, 7.057], [10.377, 6.255, 11.258], [5.702, 6.014, 19.194], [7.478, 3.502, 17.108], [4.024, 0.631, 17.235], [5.681, 9.556, 22.891], [4.043, 6.716, 15.373], [0.492, 3.501, 17.21], [2.183, 9.559, 22.892], [2.179, 5.892, 15.656], [9.23, 8.57, 18.851], [9.022, 10.034, 17.328], [0.217, 8.459, 16.627], [3.928, 7.153, 20.888], [0.071, 7.851, 14.01], [7.342, 8.733, 17.17], [3.926, 3.155, 22.464], [9.179, 7.117, 22.849], [0.43, 9.878, 21.079], [2.18, 4.304, 22.902], [0.418, 6.002, 17.531], [5.677, 1.862, 22.835], [7.287, 0.75, 17.22], [2.18, 0.493, 21.359], [0.422, 1.908, 20.879], [5.682, 0.494, 21.362], [3.926, 1.903, 20.879], [9.117, 10.266, 15.312], [9.181, 0.497, 21.365], [9.181, 9.561, 22.897], [9.185, 3.247, 18.991], [3.931, 9.876, 21.073], [7.43, 1.906, 20.883], [3.931, 8.409, 22.469], [0.436, 2.082, 18.723], [7.429, 2.138, 18.732], [0.427, 3.155, 22.469], [2.183, 4.689, 17.66], [5.674, 4.304, 22.892], [0.4, 7.462, 18.857], [7.45, 7.386, 18.781], [9.163, 4.719, 17.557], [7.432, 8.41, 22.47], [5.643, 8.556, 19.109], [5.678, 5.744, 21.368], [2.178, 5.745, 21.375], [3.964, 7.369, 18.796], [2.187, 3.25, 19.091], [0.43, 8.412, 22.474], [9.178, 1.865, 22.84], [2.179, 8.496, 18.666], [2.216, 0.755, 19.157], [5.677, 0.728, 19.233], [9.18, 5.747, 21.376], [7.433, 7.156, 20.887], [0.356, 6.648, 15.535], [9.125, 0.749, 19.117], [5.672, 3.242, 18.918], [7.43, 4.63, 21.082], [7.434, 9.878, 21.077], [2.208, 6.014, 19.275], [2.18, 7.116, 22.845], [7.476, 6.017, 17.341], [2.176, 1.862, 22.83], [0.429, 4.631, 21.087], [5.683, 7.114, 22.84], [5.702, 9.913, 17.638], [9.151, 6.033, 19.261], [3.925, 4.627, 21.077], [7.428, 3.158, 22.469], [9.177, 4.306, 22.901], [3.92, 2.121, 18.732], [3.909, 5.964, 17.418], [0.426, 7.158, 20.891], [5.081, 7.831, 12.0], [4.257, 8.402, 16.861], [3.457, 2.872, 14.375], [8.524, 2.903, 14.349], [1.424, 9.547, 12.494], [6.017, 0.693, 13.094], [0.374, 9.731, 14.636], [2.812, 7.356, 11.849], [2.268, 10.031, 17.302], [9.47, 5.286, 15.534], [5.751, 4.742, 17.448], [3.832, 3.477, 17.141], [5.466, 5.444, 15.495], [7.531, 7.218, 14.64], [0.452, 0.566, 17.277], [3.421, 5.414, 13.418], [2.188, 9.866, 15.357], [4.708, 8.014, 13.891]]}, "run_times": ["melt and quench of 2 cells with the learned potential PET-MAD, 64 runs (162 atoms): 2,123 to 4,220 s each on 4 vCPUs (AMD EPYC, Intel Xeon).", "r²SCAN relaxation, 127 runs (162 atoms): 100 to 1,238 s each on 16 vCPUs (AMD EPYC, Intel Xeon).", "HSE06 single point, 4 runs (162 atoms): 411 to 592 s each on 16 vCPUs (AMD EPYC)."]}